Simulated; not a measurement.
{"formula": "CuAg2Zn4", "space_group": "P1", "property": "orbital make-up of the electronic states", "method": {"name": "r²SCAN, with Löwdin's projections of the states", "program": "our DFT code", "known_error": "In our tests on 61 crystals, our DFT code and VASP agreed within 0.05 eV on a centre and 1 point on a share nine times in ten, but another choice of orbitals often changes a share by 10 to 60% of itself, and typically moves a centre by 0.1 eV, or by 0.3 for an early metal's d and 0.7 for a metal's p."}, "notes": ["Our DFT code projects the states on free atoms' orbitals, made orthogonal by Löwdin's method, and our own script averages over energy, so counts and shares are approximate.", "A shell's centre is the mean energy of the middle 80% of its filled states, over all its element's atoms, and its marks are the means around their 10% and 90% points. Its count includes its share of the bonds, so a formally empty shell has one too.", "In our tests against measurement (in arXiv:1505.05245 and arXiv:2007.11150), r²SCAN put the d states of Zn and Cd 1.6 to 3.2 eV too high.", "Energies are from the Fermi level, and states are counted down to −12 eV, or −17 for Zn 3d. A shell may have gaps between its marks, so its centre is a mean and needn't be a level. Weight in a distant band can pull a mark far out, and the centre too.", "Densities of states are of both spins, and are converged to about 5%, except beside narrow peaks and in dips. Those at the Fermi level are averaged over about 0.1 eV, so beside a steep edge they take in its tail."], "caution": "Some of these results are doubtful; see the notes after them.", "structure": {"cell": {"a": 5.446, "b": 6.521, "c": 6.786, "alpha": 113.5, "beta": 102.12, "gamma": 102.09}, "sites": [["Cu", "1a", 0, 0, 0], ["Cu", "1a", 0.3162, 0.5486, 0.8332], ["Ag", "1a", 0.2593, 0.8083, 0.2566], ["Ag", "1a", 0.4542, 0.154, 0.7222], ["Ag", "1a", 0.6804, 0.2984, 0.4366], ["Ag", "1a", 0.7637, 0.8085, 0.2765], ["Zn", "1a", 0.075, 0.733, 0.6107], ["Zn", "1a", 0.1677, 0.2676, 0.4198], ["Zn", "1a", 0.369, 0.3872, 0.1288], ["Zn", "1a", 0.5006, 0.9748, 0.0086], ["Zn", "1a", 0.572, 0.7325, 0.6072], ["Zn", "1a", 0.8335, 0.5775, 0.8725], ["Zn", "1a", 0.8798, 0.3818, 0.1372], ["Zn", "1a", 0.9561, 0.1589, 0.7207]], "relaxed_in": "r²SCAN", "starting_structure": "a calculated one from the Alexandria database"}, "values": {"filled_shells": {"Cu 3d": {"electrons_per_atom": 9.8, "centre_eV": -3.33, "lower_mark_eV": -4.4, "upper_mark_eV": -2.6}, "Ag 4d": {"electrons_per_atom": 9.9, "centre_eV": -5.41, "lower_mark_eV": -6.9, "upper_mark_eV": -4.1}, "Zn 3d": {"electrons_per_atom": 10.0, "centre_eV": -7.81, "lower_mark_eV": -8.3, "upper_mark_eV": -7.1}}, "states_at_the_fermi_level_per_eV_per_atom": 0.24, "mean_states_per_eV_per_atom_in_ranges_from_the_fermi_level": {"−1.5 to 0 eV": 0.27, "−0.3 to 0 eV": 0.24, "0 to 0.3 eV": 0.23, "0 to 1.5 eV": 0.2}, "shares_at_the_fermi_level_percent": {"Ag 4d": 4, "Cu 3d": 4, "Zn 3d": 1, "the rest": 91}, "states_at_the_fermi_level_per_eV_per_atom_of_its_element": {"Cu 3d": 0.062, "Ag 4d": 0.036, "Zn 3d": 0.005}}, "ground_state": {"method": "r²SCAN", "program": "our DFT code", "energy_above_hull_meV_per_atom": 50, "magnetic_order": "none"}, "notes_on_the_results": {"notes": ["Within 1.5 eV of the Fermi level the density of states, per eV and atom and averaged over about 0.1 eV, is highest (0.31) at the lower end of that range. Within 1.5 eV of the Fermi level it is lowest (0.18) at +0.90 eV.", "The rest of the states lies in shells that aren't named, such as most elements' outer s, or in no orbital, as between the atoms. At the Fermi level it is so large that the named shells are a poor description. Most metals' empty p shells aren't projected on, so their neighbours' counts and shares take in part of that weight."]}, "run_times": {"this_property": ["Our DFT code, r²SCAN single point with density of states (14 atoms, 294 k-points, 1,716-point k-mesh for the density of states): 2.8 min on 16 vCPUs (AMD EPYC)."]}}